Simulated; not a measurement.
{"formula": "LaOS", "space_group": "Cmce", "property": "vacancy", "of": {"defect": "La vacancy", "charge": 0}, "method": {"name": "r²SCAN supercell, relaxed in a fixed cell", "program": "dft", "known_error": "In 25 pure metals the vacancy's energy was 0.3 eV from the measured one on average and up to 1.1 eV off, and five vacancies other than O's in compounds with a gap were 0.2 to 1.1 eV too low; no alloy or metallic compound was checked, and of magnetic compounds only two oxides, whose O vacancies were 0.3 and 0.9 eV too high."}, "notes": ["It is in a supercell of 72 atoms that repeats every 11.9 Å.", "In the compound the chemical potential of La is at most its element's, and wherever it is lower, the vacancy costs less by as much.", "Only the neutral defect was calculated, though in a crystal with a gap a charged one may cost less.", "The remaining notes are on the crystal's structure and ground state.", "The gap in r²SCAN is typically 20 to 30% too narrow, by our tests."], "caution": "Some of these results are doubtful; see the notes after them.", "values": {"formation_energy_with_its_atom_put_in_its_element_eV": 8.89, "the_same_with_no_atom_moved_eV": 11.34, "element_as": "double hcp La (space group P6_3/mmc)", "change_of_net_moment_muB": null}, "structure": {"cell": {"a": 13.271, "b": 5.95, "c": 5.945}, "sites": [["La", "8d", 0.1612, 0, 0], ["O", "8e", 0.25, 0.2442, 0.25], ["S", "8f", 0, 0.1247, 0.625]], "relaxed_in": "r²SCAN", "starting_structure": "a measured one from the Crystallography Open Database"}, "ground_state": {"method": "r²SCAN", "program": "dft", "energy_above_hull_meV_per_atom": 0, "magnetic_order": "none"}, "notes_on_the_results": {"notes": ["Relaxing moves the nearest atoms: 4 O by 0.33 Å outwards on average.", "It has no moment in this cell, where both spins share an odd number of electrons equally, though a lone vacancy would have at least one unpaired. The crystal's gap in r²SCAN is 1.83 eV, and the vacancy leaves 3.0 holes in the valence band or near it. Electrons or holes crowd the band of so small a cell, and an estimate of that, 1.09 eV, has been taken off the energy. Even so, the vacancy's energy can lie 0.5 eV from a lone one's.", "Many real oxides, nitrides and halides trap a hole on one or two anions beside a cation's vacancy, and a functional without exact exchange tends to spread it. So such a vacancy's empty levels may lie much deeper in the gap, and nothing here shows that it is a shallow acceptor.", "A learned potential (PET-OMat) gave DFT its first guess, and found no other low minimum by pushing the atoms around this vacancy. From the undistorted crystal, DFT reached the same energy. A further starting structure for DFT had a new bond between two of the vacancy's anions. That gave no clearly lower form. Also relaxed: the same site from a starting structure with bonded anions, 3.60 eV higher (its largest move is O's 1.42 Å and its shortest new contact is O–O at 1.47 Å)."]}, "run_times": {"this_property": ["The learned potential PET-OMat, relaxations of a supercell with a vacancy (71 atoms, 1 defect position): 29 s on 16 vCPUs (AMD EPYC).", "r²SCAN relaxation in a fixed cell, 6 runs (8 k-points): from 45 s (72 atoms, 5 steps) to 2.1 min (71 atoms, spin-polarised, 2 steps) on 16 vCPUs (AMD EPYC), summing to 7.8 min.", "r²SCAN single point, 9 runs (71 atoms, spin-polarised): from 60 s (8 k-points) to 2.4 min (16 k-points) on 16 vCPUs (AMD EPYC), summing to 14 min.", "r²SCAN single point, 2 runs (12 atoms): 8 s (48 k-points) and 11 s (96 k-points) on 4 vCPUs (AMD EPYC).", "Together these used 5.9 vCPU-hours.", "Its runs, timed or not, include those on the perfect crystal, but not any shared ones behind its element's energy."]}}